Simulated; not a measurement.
{"formula": "NH4NaSO4·2H2O", "space_group": "P2_12_12_1", "property": "band gap", "method": {"name": "HSE06, without phonons or spin–orbit coupling, but for the values that name the coupling", "program": "dft"}, "notes": ["HSE06's band edges were sought on its k-mesh, at points where the ground state's bands lie at or near their edges, and where its own levels pointed to a narrower gap. So a place that symmetry doesn't fix is usually taken from those bands, and is only rough.", "Coordinates of k are in the reciprocal axes of the conventional cell."], "structure": {"cell": {"a": 6.193, "b": 8.011, "c": 12.637}, "sites": [["Na", "4a", 0.0813, 0.2315, 0.4873], ["N", "4a", 0.1361, 0.1451, 0.1568], ["H", "4a", 0.0011, 0.2203, 0.1582], ["H", "4a", 0.1268, 0.6001, 0.824], ["H", "4a", 0.1601, 0.4724, 0.9133], ["H", "4a", 0.1407, 0.0665, 0.2215], ["H", "4a", 0.2065, 0.7676, 0.1981], ["H", "4a", 0.2675, 0.5934, 0.1527], ["H", "4a", 0.1385, 0.0769, 0.0876], ["H", "4a", 0.2661, 0.2253, 0.1578], ["S", "4a", 0.1235, 0.1071, 0.884], ["O", "4a", 0.0731, 0.5828, 0.6828], ["O", "4a", 0.1087, 0.2668, 0.9403], ["O", "4a", 0.1406, 0.9677, 0.9607], ["O", "4a", 0.1718, 0.592, 0.8977], ["O", "4a", 0.1833, 0.8939, 0.3133], ["O", "4a", 0.1955, 0.6985, 0.1347]], "relaxed_in": "r²SCAN+rVV10", "starting_structure": "a measured one from the Crystallography Open Database"}, "values": {"band_gap_eV": 7.03, "gap_type": "indirect", "valence_top_at": "near k = (0.28, 0, 0)", "conduction_bottom_at": "Γ", "least_direct_gap_eV": 7.07, "least_direct_gap_at": "Γ", "band_gap_with_spin_orbit_eV": 7.03}, "ground_state": {"method": "r²SCAN+rVV10", "program": "dft", "energy_above_hull_meV_per_atom": 1, "band_gap_eV": 5.71, "magnetic_order": "none"}, "notes_on_the_results": {"notes": ["At their nearest, the two edges' k-points lie 0.28 Å⁻¹ apart.", "Spin–orbit coupling doesn't change the gap in r²SCAN on this structure, and so is taken not to change HSE06's.", "The remaining notes are on the crystal's structure and ground state.", "Its volume ends 5% smaller than in the measured structure from which it began. The calculation leaves out thermal and zero-point expansion."], "on_the_method": {"known_error": "In our tests on 19 crystals other than halides to which it gave over 6 eV, HSE06 missed the measured gap, mostly an edge of absorption, by 0.65 eV on average, and was usually too narrow."}}, "run_times": {"this_property": ["HSE06 single point with band energies (68 atoms, 12 k-points, bands at 7 k-points): 64 s on 16 vCPUs (AMD EPYC).", "r²SCAN single point, 2 runs (68 atoms): 11 s (18 k-points) and 27 s (72 k-points) on 16 vCPUs (AMD EPYC).", "r²SCAN single point with band energies, 2 runs (68 atoms, 18 k-points): 17 s (bands at 11 k-points) and 38 s (bands at 43 k-points) on 16 vCPUs (AMD EPYC).", "r²SCAN+SOC single point with band energies (68 atoms, 18 k-points, with a search for the band edges over many further k-points): 3.5 min on 16 vCPUs (AMD EPYC).", "Together these used 99 vCPU-minutes.", "Of these, the runs added for a study of the band edges with spin–orbit coupling (methods run: r²SCAN, r²SCAN+SOC) used 82 vCPU-minutes.", "A calculation may also rest on runs that weren't added for it."]}}